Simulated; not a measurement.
{"property": "binding energies and charge levels of a defect pair", "host": "zinc-blende GaAs", "formula": "GaAs", "space_group": "F-43m", "defect": "Te on a site of As next to a vacancy of As", "symbol": "Te_As–v_As", "method": "The defects' values and the gaps are calculated by DFT, and not measured. The main ones are the hybrid HSE06's, with r²SCAN's beside them where those were obtained. The program is the DFT code, a plane-wave PAW code, at 420 eV, with one mean-value k-point in each supercell. In every functional the cell is held at r²SCAN's lattice, and the host's sites and the distances between them are r²SCAN's. At each charge r²SCAN relaxed many starts in the small cell (sites, bonds made or broken, spins and random moves), and the best of those in the main cell. HSE06 then relaxed the best few at the charges that might be stable, with further starts where a carrier might settle on one atom. In the main cell the lowest states' energies add r²SCAN's change from that k-point to a 2×2×2 mesh. Charged cells have Kumagai and Oba's correction (Phys. Rev. B 89, 195205), by our own code, with the static permittivity. Band edges are the perfect crystal's in the same functional, a hybrid's from a coarse mesh plus r²SCAN's change to a fine one, and they aren't shifted to the measured gap. As a check of the size, r²SCAN's lowest structures were relaxed again in the large cell. There is no spin–orbit coupling, dispersion term or vibrational energy. Each run's spin is collinear and fixed. Open shells with no net spin were tried only on dangling bonds in a covalent crystal, or where some moments had turned over by themselves. Holes on separate anions were mostly tried only with parallel spins, so their net spin is undecided.", "known_error": "Against 60 measured levels of pairs, most of them in Si and none a deep one in an oxide, this method's HSE06 missed by 0.09 eV on average and by at most 0.42, so close levels or spins may be in the wrong order, and 14 of the 60 came out metastable or at or beyond a band's edge. Against 18 measured binding energies HSE06 missed by 0.21 eV on average and by at most 0.74, nearly always binding too strongly. Other functionals' values weren't checked against measurements. Levels in wide-gap oxides and nitrides are probably less sure, since they move with the share of exact exchange. The large cell moved about 95% of r²SCAN's levels and bindings by 0.09 eV or less, though it tends to move a layered host's further. Searching 61 defects again, with three times the random moves, found a lower state in HSE06 for 5 of them, by 0.2 to 0.5 eV, and at 7 of 183 stable charges.", "definitions": "The two parts are nearest neighbours of their kinds of site, and an interstitial lies beside its partner or on an atom beside it. A binding energy is the separate parts' energy less the pair's, so it's positive where they attract. At a fixed charge the parts share it in the cheapest way that their counted states allow, which may leave a hole (h⁺) or an electron (e⁻) to the crystal. At a given Fermi level each has its own stable charge, and electrons come and go at that level. A neutral defect is the lowest of its neutral state and its charged ones with their carriers given to the crystal, at the band's edge or self-trapped. Each charge has the lowest sites, shape and spin that were found for it, so a level may join states on unlike sites. Levels are thermodynamic. Stable charges, structures and unlabelled values are HSE06's. A level at or just beyond an edge is of a localised state, and may lie inside the real gap, above all where HSE06's is too narrow. Another functional's values are for the same charges, from its own valence band, and may lie outside its own gap. They're left out where no such state was obtained in it, or its lowest isn't counted. A state isn't counted if a carrier has over 30% of its weight spread on the far half of the atoms, so shallow, hydrogen-like levels are missing, and such a donor or acceptor shows as charged across the gap. Nor is one in which the host breaks down at an extreme charge, by joining its anions with more holes than the parts bring or by further atoms leaving their sites, though most that have a milder charge's shape do count, as do most pairs with v_O at +2. Such states weren't searched in full. A state's energy is its cell's less the perfect cell's, with its electrons exchanged at the valence band's top and no reservoir for its atoms. Its nearest atoms are in Å from its middle. An atom's moment is the spin in its share of the cell, which can be a neighbour's dangling bond's. A small v is a vacancy.", "notes_with_values_in_HSE06_unless_they_name_another_method": ["Some of these results are doubtful; see the notes after them."], "band_gap_eV": {"HSE06": 1.35, "r2SCAN": 0.96}, "binding_energies": {"at_fixed_charge": [{"reaction": "Te_As(+1) + v_As(+1) → Te_As–v_As(+2)", "binding_eV": {"HSE06": 0.1, "r2SCAN": 0.1, "r2SCAN_in_the_large_cell": 0.1}}, {"reaction": "Te_As(+1) + v_As(-1) → Te_As–v_As(0)", "binding_eV": {"HSE06": 0.63, "r2SCAN": 0.63, "r2SCAN_in_the_large_cell": 0.62}}], "by_fermi_level_in_HSE06": [{"fermi_level": "the valence band's top", "reaction": "Te_As(+1) + v_As(+3) + 2 e⁻ → Te_As–v_As(+2)", "binding_eV": {"HSE06": -0.04}}, {"fermi_level": "mid-gap", "reaction": "Te_As(+1) + v_As(+1) + 2 e⁻ → Te_As–v_As(0)", "binding_eV": {"HSE06": 0.43}}, {"fermi_level": "the conduction band's bottom", "reaction": "Te_As(+1) + v_As(-1) → Te_As–v_As(0)", "doubt": "Undecided, since in HSE06 it would move by +0.5 eV with the rearranged states that aren't counted.", "binding_eV": {"HSE06": 0.63}}], "between_neutral_defects_in_HSE06": {"binding_eV": {"HSE06": 1.37}, "with_their_carriers_in_the_crystal": ["Te_As(+1)"]}}, "stable_charges_in_HSE06": [2, 0], "charge_transition_levels": [{"transition": "(+2/0)", "above_valence_band_eV": {"HSE06": 0.51, "r2SCAN": 0.29, "r2SCAN_in_the_large_cell": 0.29}, "below_conduction_band_in_HSE06_eV": 0.84}], "levels_of_metastable_charges_between": [{"transition": "(+2/+1)", "above_valence_band_eV": {"HSE06": 0.67, "r2SCAN": 0.4}, "below_conduction_band_in_HSE06_eV": 0.68}, {"transition": "(+1/0)", "above_valence_band_eV": {"HSE06": 0.35, "r2SCAN": 0.19}, "below_conduction_band_in_HSE06_eV": 0.99}], "parts_alone": {"Te_As": {"stable_charges_in_HSE06": [1], "charge_transition_levels": []}, "v_As": {"stable_charges_in_HSE06": [3, 1, -1], "charge_transition_levels": [{"transition": "(+3/+1)", "above_valence_band_eV": {"HSE06": 0.07, "r2SCAN": -0.16, "r2SCAN_in_the_large_cell": -0.15}, "below_conduction_band_in_HSE06_eV": 1.28}, {"transition": "(+1/-1)", "above_valence_band_eV": {"HSE06": 0.78, "r2SCAN": 0.56, "r2SCAN_in_the_large_cell": 0.55}, "below_conduction_band_in_HSE06_eV": 0.57}], "levels_of_metastable_charges_between": [{"transition": "(+3/+2)", "above_valence_band_eV": {"HSE06": 0.24, "r2SCAN": -0.03, "r2SCAN_in_the_large_cell": -0.03}, "below_conduction_band_in_HSE06_eV": 1.11}, {"transition": "(+1/0)", "above_valence_band_eV": {"HSE06": 0.95, "r2SCAN": 0.68, "r2SCAN_in_the_large_cell": 0.68}, "below_conduction_band_in_HSE06_eV": 0.4}, {"transition": "(0/-1)", "above_valence_band_eV": {"HSE06": 0.61, "r2SCAN": 0.43, "r2SCAN_in_the_large_cell": 0.41}, "below_conduction_band_in_HSE06_eV": 0.74}]}}, "states": [{"method": "HSE06, with r²SCAN's change to the finer mesh in its energy", "charge": 4, "stable_for_fermi_levels_eV": null, "net_spin_μB": 0, "structure": "One Te lies on a 4-fold site of As, with 4 Ga at 2.60 to 2.74 Å. A 4-fold site of As is empty, 4.01 Å from the Te.", "energy_eV": {"HSE06": 2733.443}, "of_which_Kumagai_Oba_correction_eV": 1.202}, {"method": "HSE06, with r²SCAN's change to the finer mesh in its energy", "charge": 3, "stable_for_fermi_levels_eV": null, "net_spin_μB": 1, "structure": "One Te lies on a 4-fold site of As, with 4 Ga at 2.67 to 2.71 Å. A 4-fold site of As is empty, 3.95 Å from the Te. Its largest moments, in μB, are 0.44 on Ga.", "energy_eV": {"HSE06": 2733.256}, "of_which_Kumagai_Oba_correction_eV": 0.627}, {"method": "HSE06, with r²SCAN's change to the finer mesh in its energy", "charge": 2, "stable_for_fermi_levels_eV": [0.0, 0.51], "net_spin_μB": 0, "structure": "One Te lies on a 4-fold site of As, with 4 Ga at 2.66 to 2.94 Å. A 4-fold site of As is empty, 3.74 Å from the Te. Of the host's other atoms, these have drawn together: Ga–Ga from 4.01 to 2.83 Å.", "energy_eV": {"HSE06": 2732.702}, "of_which_Kumagai_Oba_correction_eV": 0.255, "nearest_atoms": ["Te -1.32 -1.32 -0.04", "Ga 0.51 0.52 -1.43", "Ga 2.51 2.52 -1.40", "Ga -3.03 -0.01 1.52", "Ga -0.01 -3.03 1.52", "Ga -2.98 -2.98 -1.47", "Ga -0.35 3.00 1.69", "Ga 3.02 -0.37 1.72"], "next_state_found": {"method": "HSE06, with r²SCAN's change to the finer mesh in its energy", "higher_by_eV": {"HSE06": 0.12}, "net_spin_μB": 0, "structure": "One Te lies on a 4-fold site of As, with 4 Ga at 2.66 to 2.78 Å. A 4-fold site of As is empty, 3.91 Å from the Te."}}, {"method": "HSE06, with r²SCAN's change to the finer mesh in its energy", "charge": 1, "stable_for_fermi_levels_eV": null, "net_spin_μB": 1, "structure": "One Ga lies between the sites, with 2 As at 2.53 to 2.58 Å, 1 Ga at 2.74 Å and 1 Te at 3.05 Å. One Te lies on a 4-fold site of As, with 4 Ga at 2.65 to 3.05 Å. A 4-fold site of Ga is empty, 1.01 Å from the Ga and 2.20 Å from the Te. A 4-fold site of As is empty, 1.71 Å from the Ga and 3.75 Å from the Te. The two empty sites are 2.45 Å apart. Those two atoms are 3.05 Å apart. Its largest moments, in μB, are 0.37 on Ga.", "energy_eV": {"HSE06": 2733.369}, "of_which_Kumagai_Oba_correction_eV": 0.043}, {"method": "HSE06, with r²SCAN's change to the finer mesh in its energy", "charge": 0, "stable_for_fermi_levels_eV": [0.51, 1.35], "net_spin_μB": 0, "structure": "One Ga lies between the sites, with 2 As at 2.50 Å, 1 Ga at 2.64 Å and 1 Te at 3.21 Å. One Te lies on a 4-fold site of As, with 4 Ga at 2.65 to 3.21 Å. A 4-fold site of As is empty, 1.92 Å from the Ga and 3.74 Å from the Te. A 4-fold site of Ga is empty, 1.10 Å from the Ga and 2.18 Å from the Te. The two empty sites are 2.45 Å apart. Those two atoms are 3.21 Å apart. Of the host's other atoms, these have drawn together: Ga–Ga from 4.01 to 2.87 Å.", "energy_eV": {"HSE06": 2733.724}, "of_which_Kumagai_Oba_correction_eV": 0, "nearest_atoms": ["Ga 0.88 -0.52 0.52", "Te -0.69 1.46 -1.47", "Ga -2.26 -0.14 2.18", "Ga -2.26 -2.18 0.14", "Ga 0.80 -2.39 2.39", "As 2.04 -1.22 -1.58", "As 2.04 1.58 1.22", "Ga -2.31 0.17 -3.12", "Ga -2.31 3.12 -0.17", "Ga 0.68 3.11 -3.11"], "next_state_found": {"method": "HSE06, with r²SCAN's change to the finer mesh in its energy", "higher_by_eV": {"HSE06": 0.15}, "net_spin_μB": 0, "structure": "One Ga lies between the sites, with 2 Ga at 2.52 to 2.66 Å and 2 As at 2.60 to 2.90 Å. One Te lies on a 4-fold site of As, with 4 Ga at 2.63 to 3.34 Å. A 4-fold site of As is empty, 1.26 Å from the Ga and 3.83 Å from the Te. A 4-fold site of Ga is empty, 1.44 Å from the Ga and 2.26 Å from the Te. The two empty sites are 2.45 Å apart. Those two atoms are 3.34 Å apart."}}], "search": {"charges_tried": [-2, -1, 0, 1, 2, 3, 4, 5, 6], "r2SCAN_relaxations_in_the_small_cell": 374, "r2SCAN_relaxations_in_the_main_cell": 66, "HSE06_relaxations": 13}, "host_crystal": {"lattice": "relaxed in r²SCAN", "primitive_cell_Å": ["2.8335 -2.8335 0.0000", "-2.8335 0.0000 -2.8333", "2.8335 2.8335 0.0000"], "atoms_Å": ["Ga 0.0000 0.0000 0.0000", "As 1.4167 -1.4167 -1.4167"], "static_permittivity_in_r2SCAN_xx_yy_zz": [13.6, 13.6, 13.6], "supercells": {"small": {"atoms": 64, "nearest_image_Å": 11.3}, "main": {"atoms": 216, "nearest_image_Å": 17.0, "matrix": [[3, 6, 3], [3, 0, 3], [3, 0, -3]], "k_point": [0.23, -0.23, -0.25]}, "large": {"atoms": 440, "nearest_image_Å": 23.7}}}, "notes_on_the_results": {"notes_with_values_in_HSE06_unless_they_name_another_method": ["Te_As–v_As(0) has more of the host's atoms off their sites than at +4, so its further carriers may be held by the rearranged host as much as by the defect.", "In HSE06, for Fermi levels from 0.87 to 1.35 eV, the atoms of Te_As–v_As are lowest at the charge -1, by up to 0.47 eV, with an atom on or near another's site. That is taken as another defect and isn't counted, so the charges that are given as stable there are only metastable. There: One Ga lies on a 4-fold site of As, with 3 Ga at 2.42 to 2.52 Å. One Te lies on a 4-fold site of As, with 3 Ga at 2.64 to 2.66 Å. A 4-fold site of Ga is empty, 2.39 Å from the Ga and 2.19 Å from the Te. Those two atoms are 3.76 Å apart. Its largest moments, in μB, are 0.17 on Ga, 0.12 on Ga and 0.12 on Ga.", "In r²SCAN, at some Fermi levels, the atoms of Te_As–v_As are lower as another defect of charge -2, which isn't counted. There: One Ga lies on a 4-fold site of As, with 3 Ga at 2.39 Å. One Te lies on a 4-fold site of As, with 3 Ga at 2.64 to 2.66 Å. A 4-fold site of Ga is empty, 2.58 Å from the Ga and 2.19 Å from the Te. Those two atoms are 3.85 Å apart.", "No state of Te_As–v_As(-1) was found, as each relaxation that ended had changed it into other defects or distorted the whole cell.", "In r²SCAN, at some Fermi levels, the atoms of v_As are lower as another defect of charge -3, which isn't counted. There: One Ga lies on a 4-fold site of As, with 3 Ga at 2.39 to 2.40 Å. A 4-fold site of Ga is empty, 2.54 Å from the Ga."]}, "run_times": ["search of many r²SCAN relaxations, four at a time, in the small cell, 14 runs (63 to 64 atoms): 800 to 4,727 s each on 16 vCPUs (AMD EPYC, Intel Xeon).", "r²SCAN relaxation, in the main cell: 72 s on 32 vCPUs (AMD EPYC).", "r²SCAN relaxation, in the main cell, 67 runs: 7 to 35 s each on one H100.", "HSE06 band edges, in the primitive cell (2 atoms): 15 s on 32 vCPUs (AMD EPYC).", "r²SCAN band edges, in the primitive cell, 2 runs (2 atoms): 6 to 25 s each on 32 vCPUs (AMD EPYC).", "HSE06 relaxation, in the main cell, 14 runs: 16 to 123 s each on one H100.", "r²SCAN single point, in the main cell on 2×2×2 k-points: 273 s on 32 vCPUs (AMD EPYC).", "r²SCAN single point, in the main cell on 2×2×2 k-points, 18 runs: 11 to 23 s each on one H100.", "r²SCAN single point, in the main cell, 8 runs: 5 to 8 s each on one H100.", "r²SCAN relaxation, in the large cell, 4 runs: 14 to 20 s each on one H100."]}